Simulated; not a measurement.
{"formula": "NbCo9Al2", "space_group": "P4/mmm", "property": "orbital make-up of the electronic states", "method": {"name": "r²SCAN, with Löwdin's projections of the states", "program": "our DFT code", "known_error": "In our tests on 61 crystals, our DFT code and VASP agreed within 0.05 eV on a centre and 1 point on a share nine times in ten, but another choice of orbitals often changes a share by 10 to 60% of itself, and typically moves a centre by 0.1 eV, or by 0.3 for an early metal's d and 0.7 for a metal's p."}, "notes": ["Our DFT code projects the states on free atoms' orbitals, made orthogonal by Löwdin's method, and our own script averages over energy, so counts and shares are approximate.", "A shell's centre is the mean energy of the middle 80% of its filled states, over all its element's atoms, and its marks are the means around their 10% and 90% points. Its count includes its share of the bonds, so a formally empty shell has one too.", "Energies are from the Fermi level, and states are counted down to −12 eV, or −17 for Nb 4d and Al 3p. A shell may have gaps between its marks, so its centre is a mean and needn't be a level. Weight in a distant band can pull a mark far out, and the centre too.", "Densities of states are of both spins, and are converged to about 5%, except beside narrow peaks and in dips. Those at the Fermi level are averaged over about 0.1 eV, so beside a steep edge they take in its tail.", "The rest of the states lies in shells that aren't named, such as most elements' outer s, or in no orbital, as between the atoms. Most metals' empty p shells aren't projected on, so their neighbours' counts and shares take in part of that weight.", "The remaining notes are on the crystal's structure and ground state.", "r²SCAN puts the magnetic metals Cr, Fe and Co too low in energy beside many of their compounds, so one that has been made can seem unstable, most of all where that element is among its competing phases.", "r²SCAN can give a metal moments that are too large, or that the real one lacks, and can choose the wrong order."], "caution": "The crystal's structure or ground state is in some doubt; see the notes after the results.", "structure": {"cell": {"a": 4.011, "c": 8.791}, "sites": [["Nb", "1a", 0, 0, 0], ["Co", "1c", 0.5, 0.5, 0], ["Co", "2e", 0, 0.5, 0.5], ["Co", "2h", 0.5, 0.5, 0.338], ["Co", "4i", 0, 0.5, 0.178], ["Al", "2g", 0, 0, 0.3402]], "relaxed_in": "r²SCAN", "starting_structure": "a guess, made by putting other elements into another crystal's structure, and relaxing or resizing it with learned potentials"}, "values": {"filled_shells": {"Nb 4d": {"electrons_per_atom": 4.4, "centre_eV": -3.3, "lower_mark_eV": -5.5, "upper_mark_eV": -0.8}, "Co 3d": {"electrons_per_atom": 7.8, "centre_eV": -2.87, "lower_mark_eV": -4.9, "upper_mark_eV": -1.1}, "Al 3p": {"electrons_per_atom": 2.7, "centre_eV": -4.25, "lower_mark_eV": -7.3, "upper_mark_eV": -1.1}}, "states_at_the_fermi_level_per_eV_per_atom": 0.61, "mean_states_per_eV_per_atom_in_ranges_from_the_fermi_level": {"−1.5 to 0 eV": 0.76, "−0.3 to 0 eV": 0.56, "0 to 0.3 eV": 0.79, "0 to 1.5 eV": 0.89}, "shares_at_the_fermi_level_percent": {"Co 3d": 68, "Nb 4d": 15, "Al 3p": 8, "the rest": 9}, "states_at_the_fermi_level_per_eV_per_atom_of_its_element": {"Nb 4d": 1.09, "Co 3d": 0.55, "Al 3p": 0.3}}, "ground_state": {"method": "r²SCAN", "program": "our DFT code", "energy_above_hull_meV_per_atom": 89, "magnetic_order": "ferromagnetic"}, "notes_on_the_results": {"notes": ["Within 1.5 eV of the Fermi level the density of states, per eV and atom and averaged over about 0.1 eV, is highest (1.51) at +0.55 eV. It stays above half of that from +0.12 to +0.97 eV. Within 1.5 eV of the Fermi level it is lowest (0.37) at +1.35 eV.", "The remaining notes are on the crystal's structure and ground state.", "The crystal's relaxation moved far from the starting structure."]}, "run_times": {"this_property": ["Our DFT code, r²SCAN single point with density of states (12 atoms, 324 k-points, 2,048-point k-mesh for the density of states, spin-polarised): 81 s on 16 vCPUs (Intel Xeon)."]}}